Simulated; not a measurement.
{"formula": "BeS", "space_group": "F-43m", "property": "core-level binding energy in X-ray photoemission", "of": {"line": "Be 1s"}, "method": {"name": "HSE06 without the valence electrons' spin–orbit coupling, with a core electron taken out of one atom in a supercell of 32 atoms, and the valence electrons relaxed (ΔSCF)", "program": "dft", "known_error": "In our tests without moments, this calculation in HSE06 missed 25 measured lines of B to Ti by 0.45 eV on average, mostly on the low side."}, "notes": ["The hole leaves the supercell charged. The DFT code adds 0.54 eV for its periodic images, with the electrons' permittivity of 4.9 that it gives in r²SCAN.", "Counted from the valence band's top, an energy tells as much of that top as of the atom's charge, and a spectrum that is counted from the Fermi level would lie higher.", "The energies are the calculation's own, with no measured line to set their scale. In the supercell, the DFT code's search for a lower state of the electrons was off. Satellites, vibrations and surfaces are left out.", "The remaining notes are on the crystal's structure and ground state.", "The gap in r²SCAN is typically 20 to 30% too narrow, by our tests."], "structure": {"cell": {"a": 4.869}, "sites": [["Be", "4a", 0, 0, 0], ["S", "4c", 0.25, 0.25, 0.25]], "relaxed_in": "r²SCAN", "starting_structure": "a measured one from the Crystallography Open Database"}, "values": {"binding_energy_from_the_valence_band_top_eV": 111.23, "counted_from": "the valence band's top"}, "ground_state": {"method": "r²SCAN", "program": "dft", "energy_above_hull_meV_per_atom": 0, "magnetic_order": "none"}, "notes_on_the_results": {"notes": ["The same calculation in plain r²SCAN gives 111.98 eV. Part of that difference is the core's own, and alike in all of the element's crystals."]}, "run_times": {"this_property": ["HSE06 single point (2 atoms, 128 k-points): 5 s on 16 vCPUs (AMD EPYC).", "r²SCAN DFPT permittivity and Born charges with their ground state (2 atoms, 7×7×7 k-mesh, 7×7×7 k-mesh for the density and further k-points of its own for the field's response): 4 s on 4 vCPUs (AMD EPYC).", "pydefect, image-charge correction: 2 s on 4 vCPUs (AMD EPYC).", "HSE06 ΔSCF core-level binding energy from a ground state and a spin-polarised core-hole run (32 atoms, 2×2×2 k-mesh): 45 s on 16 vCPUs (Intel Xeon).", "r²SCAN single point (2 atoms, 128 k-points): 3 s on 4 vCPUs (AMD EPYC).", "r²SCAN ΔSCF core-level binding energy from a ground state and a spin-polarised core-hole run (32 atoms, 2×2×2 k-mesh): 10 s on 16 vCPUs (AMD EPYC).", "Together these used 17 vCPU-minutes."]}}